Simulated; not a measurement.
{"material": "amorphous SiO₂/largely crystalline HfO₂ with an oxide layer of 50% Al and 50% Sn", "family": "dipole layers between amorphous silica and largely crystalline hafnia", "design": {"dopant": "Al", "codopant": "Sn", "share": 50}, "added_cations_1e14_per_cm2": {"Al": 3.63, "Sn": 3.63}, "method": "Learned potentials made this structure. NEP89 quenched the two films, and PET-MAD relaxed them, and then, with every mass set to 25 u, melted the middle of the stack at 5000 K, held it at 3200 K for 4.5 ps, cooled it to 1400 K in 9 ps and then to 100 K, and relaxed it. r²SCAN at 500 eV (PAW, Γ point, dipole correction) then relaxed it for up to 12 steps, towards 0.12 eV/Å. Atoms tagged 0 stayed where the potentials put them, and those tagged 2 moved as one body. The undoped stacks' and crystalline oxides' values were calculated beforehand in the DFT code, with the same PAW files. A threshold shift is the vacuum step of a blank, which is the same stack with a layer of HfO₂, less this stack's.", "check_against_measurements": "This method missed its check: for six elements, differences between mean shifts were 0.32 V off, where 0.25 was allowed and predicting no change gives 0.44. That supports a large change's direction, and not its size. The other quantities are unchecked. Measured with Al alone, in other stacks: +40 mV for each 10¹⁴/cm² (Suarez-Segovia et al., IEEE Electron Device Letters), and +0.12 V for 0.56 nm of its oxide (Zheng et al., IEEE Transactions on Electron Devices, 2022). No measured shift was compared for Sn.", "limits": "There is no silicon channel, gate metal or fixed charge, and the layer was put at the interface by hand. The potentials have no explicit long-range electrostatics. PET-MAD's energies favour large dipoles more than r²SCAN's do, so it probably exaggerates differences between layers. The slab's free faces can set its gap. The melt's height is fixed by an assumed volume for each oxide, which the added thickness mostly repeats.", "note": "This is one small glass. Its step scatters from glass to glass by 0.6 to 1.2 V, depending on the layer, so only the mean of many is a prediction. A state's shares are as the DFT code divides it among the atoms, and another division would give other shares.", "zero_of_the_shifts": "The blank only adds HfO₂ to HfO₂, which should shift nothing, yet its vacuum step lies 0.26 ± 0.05 V from that of the stack with no layer, for an unknown cause. So the zero of these shifts is unsure by about that much, and those from the blank were mostly more negative than the measured ones.", "threshold_shift_of_all_cells_V": {"mean": 0.034, "standard_error": 0.079, "cells": 118, "mean_from_the_stack_with_no_layer": 0.298}, "r2SCAN": {"vacuum_step_hafnia_less_silica_eV": -1.635, "slab_gap_eV": 1.071, "highest_filled_state_shares": {"O": 0.95, "Si": 0.01, "Hf": 0.02, "Al": 0.0, "Sn": 0.01}, "lowest_empty_state_shares": {"O": 0.52, "Si": 0.02, "Hf": 0.01, "Al": 0.01, "Sn": 0.44}, "threshold_shift_V": 0.018, "largest_force_left_eV_per_angstrom": 0.722, "dopants": {"Al": {"effective_coordination_number": 4.18, "oxygen_bond_angstrom": 1.824, "share_of_its_oxygens_on_Si": 0.56, "share_of_its_oxygens_on_Hf": 0.31}, "Sn": {"effective_coordination_number": 4.92, "oxygen_bond_angstrom": 2.027, "share_of_its_oxygens_on_Si": 0.37, "share_of_its_oxygens_on_Hf": 0.58}}, "Si_O_Si_bridges": 39, "oxygens_on_one_Si": 18, "O_O_bonds": 0}, "structure_from_the_learned_potentials": {"cell_angstrom": [10.5, 10.5, 29.0], "elements": "O O O O Si O Si O O O O O Si O O Si Si Si O Si Si O O O Si O Si O O Si O O O Si O O O O O Si Si O O Si O O O O O Si Si O O O O O O Si Si O Si O O O Si Si O O Si O O Si O O Hf Hf O O O O O O O O O Hf Hf O Hf O Hf Hf Hf Hf O O Hf O Hf O O O O O O O O Hf Hf O Hf Hf Hf O O O Hf O O O O O O Hf O Hf O O O O O O Hf Hf O O O Hf O O O O Hf Hf Al O Al O O Sn O Sn O Al O O O O Sn O Sn O Al O O O", "tags": "1011000011011110101110010000111011011111000100010111010000001110010100101121121211222112121112222122121112122222112222212112111112122121111222121111111111111111111111", "positions_angstrom": [[2.769, 7.083, 10.547], [8.443, 6.073, 7.841], [5.396, 3.363, 11.141], [4.119, 8.976, 9.299], [9.724, 2.888, 8.322], [2.887, 0.908, 8.027], [4.263, 3.494, 6.994], [10.034, 6.24, 5.831], [0.2, 9.136, 10.354], [9.377, 0.516, 11.656], [4.219, 4.968, 6.328], [9.383, 6.066, 10.6], [3.576, 1.804, 9.272], [3.816, 2.874, 13.26], [1.182, 5.805, 12.373], [7.697, 0.242, 5.852], [10.265, 8.461, 14.403], [8.454, 5.959, 6.208], [7.756, 2.585, 11.583], [3.881, 3.27, 11.689], [5.555, 0.986, 15.987], [3.634, 6.554, 8.189], [2.22, 6.694, 6.025], [10.242, 3.234, 11.566], [1.938, 1.7, 6.94], [7.77, 4.581, 5.617], [6.352, 8.117, 6.111], [4.83, 7.526, 5.967], [7.429, 4.527, 9.804], [5.112, 9.932, 10.185], [7.02, 5.058, 12.417], [3.028, 2.708, 6.238], [8.886, 8.715, 8.795], [8.755, 5.362, 9.301], [8.655, 2.882, 7.135], [9.262, 1.887, 9.494], [4.64, 5.374, 14.817], [3.332, 4.762, 11.508], [2.987, 2.263, 10.728], [9.22, 2.05, 11.132], [7.491, 9.409, 8.495], [9.236, 10.458, 5.408], [0.541, 7.594, 7.926], [9.547, 9.378, 11.598], [6.641, 9.567, 5.379], [3.904, 3.24, 8.587], [10.012, 4.357, 8.957], [6.692, 9.78, 9.803], [6.643, 8.289, 7.694], [4.081, 7.362, 9.603], [6.901, 3.933, 11.268], [10.448, 8.938, 12.853], [7.672, 0.173, 7.486], [8.109, 8.563, 11.692], [0.144, 10.117, 7.693], [0.609, 8.67, 5.524], [5.844, 3.1, 6.823], [0.024, 8.908, 8.774], [0.727, 7.261, 6.325], [7.322, 1.73, 5.3], [2.676, 6.171, 11.87], [10.479, 9.747, 15.348], [5.465, 7.109, 10.446], [1.306, 0.767, 5.768], [0.179, 10.134, 6.063], [4.628, 6.89, 14.22], [0.671, 2.4, 7.741], [3.478, 6.928, 13.065], [3.73, 6.478, 6.592], [7.495, 7.1, 5.566], [4.839, 0.93, 9.709], [7.357, 3.101, 6.206], [4.748, 3.713, 18.341], [0.152, 10.34, 17.975], [7.442, 7.169, 23.272], [0.746, 3.695, 19.664], [4.965, 7.101, 17.892], [8.59, 1.919, 23.7], [10.142, 3.81, 18.058], [8.916, 3.67, 21.887], [7.43, 1.994, 19.38], [0.025, 8.911, 20.036], [3.34, 5.415, 23.698], [0.942, 3.666, 21.694], [0.903, 8.918, 23.653], [1.125, 0.373, 19.607], [6.447, 3.791, 19.429], [8.591, 8.917, 23.7], [3.706, 5.539, 18.346], [6.191, 3.671, 21.688], [3.748, 8.888, 17.624], [3.721, 1.866, 18.156], [0.899, 6.98, 19.536], [7.442, 3.669, 23.274], [3.346, 8.922, 23.696], [6.15, 8.92, 23.641], [4.782, 8.921, 22.167], [2.914, 10.406, 18.817], [10.034, 8.919, 22.178], [3.345, 1.919, 23.696], [7.479, 5.517, 19.337], [3.661, 3.669, 21.879], [10.102, 7.104, 18.068], [7.037, 1.52, 15.893], [2.166, 2.271, 19.352], [3.666, 7.17, 21.887], [5.073, 10.495, 14.874], [4.781, 1.921, 22.167], [7.445, 0.168, 23.273], [0.901, 1.92, 23.655], [10.033, 1.92, 22.179], [2.195, 3.668, 23.277], [6.416, 0.155, 19.495], [9.971, 1.85, 16.218], [8.914, 7.172, 21.882], [6.145, 5.42, 23.644], [2.195, 7.169, 23.278], [6.192, 7.168, 21.686], [0.944, 7.172, 21.693], [4.985, 5.562, 20.045], [3.665, 0.172, 21.88], [2.141, 5.247, 19.558], [2.521, 9.804, 16.326], [2.2, 0.169, 23.279], [2.684, 4.418, 16.942], [6.373, 7.259, 19.409], [4.508, 2.272, 16.151], [10.291, 1.875, 20.117], [4.929, 1.679, 19.946], [0.898, 5.423, 23.645], [5.076, 8.993, 19.786], [8.588, 5.422, 23.697], [4.779, 5.419, 22.169], [3.585, 3.748, 15.017], [6.149, 1.922, 23.64], [7.662, 8.939, 19.918], [10.207, 5.43, 20.162], [8.573, 5.607, 17.291], [7.933, 0.03, 17.969], [8.918, 0.169, 21.888], [0.944, 0.168, 21.698], [6.193, 0.168, 21.687], [9.037, 8.895, 18.417], [10.029, 5.422, 22.173], [10.197, 4.99, 11.751], [1.613, 4.155, 14.595], [0.518, 5.646, 14.344], [7.664, 7.524, 17.788], [7.562, 3.776, 17.612], [8.321, 1.937, 17.346], [1.941, 1.822, 16.645], [7.826, 6.203, 13.878], [0.88, 7.314, 14.692], [0.869, 0.313, 16.388], [10.165, 5.156, 15.937], [7.457, 5.637, 15.712], [4.191, 7.979, 15.348], [5.202, 0.302, 17.566], [0.74, 3.495, 16.373], [2.514, 7.514, 18.403], [3.278, 9.65, 14.28], [8.77, 7.828, 14.579], [6.341, 8.13, 11.71], [5.18, 9.496, 11.734], [6.054, 7.316, 13.418], [9.542, 5.293, 13.381]]}, "structure_after_r2SCAN": {"cell_angstrom": [10.5, 10.5, 29.0], "elements": "O O O O Si O Si O O O O O Si O O Si Si Si O Si Si O O O Si O Si O O Si O O O Si O O O O O Si Si O O Si O O O O O Si Si O O O O O O Si Si O Si O O O Si Si O O Si O O Si O O Hf Hf O O O O O O O O O Hf Hf O Hf O Hf Hf Hf Hf O O Hf O Hf O O O O O O O O Hf Hf O Hf Hf Hf O O O Hf O O O O O O Hf O Hf O O O O O O Hf Hf O O O Hf O O O O Hf Hf Al O Al O O Sn O Sn O Al O O O O Sn O Sn O Al O O O", "tags": "1011000011011110101110010000111011011111000100010111010000001110010100101121121211222112121112222122121112122222112222212112111112122121111222121111111111111111111111", "positions_angstrom": [[2.933, 6.909, 10.538], [8.443, 6.073, 7.841], [5.43, 3.259, 10.962], [4.046, 8.939, 9.358], [9.724, 2.888, 8.322], [2.887, 0.908, 8.027], [4.263, 3.494, 6.994], [10.034, 6.24, 5.831], [0.32, 9.119, 10.328], [9.501, 0.49, 11.638], [4.219, 4.968, 6.328], [9.349, 6.042, 10.587], [3.532, 1.817, 9.257], [4.004, 2.474, 13.094], [1.304, 5.707, 12.196], [7.697, 0.242, 5.852], [10.441, 8.252, 14.281], [8.454, 5.959, 6.208], [7.802, 2.48, 11.504], [3.976, 3.164, 11.645], [6.09, 0.989, 15.558], [3.634, 6.554, 8.189], [2.22, 6.694, 6.025], [10.339, 3.156, 11.446], [1.938, 1.7, 6.94], [7.77, 4.581, 5.617], [6.352, 8.117, 6.111], [4.83, 7.526, 5.967], [7.445, 4.451, 9.716], [5.023, 9.895, 10.212], [7.034, 4.883, 12.332], [3.028, 2.708, 6.238], [8.88, 8.757, 8.875], [8.742, 5.348, 9.269], [8.655, 2.882, 7.135], [9.27, 1.837, 9.448], [4.836, 5.269, 14.595], [3.622, 4.721, 11.904], [2.915, 2.36, 10.674], [9.29, 1.992, 11.075], [7.491, 9.409, 8.495], [9.236, 10.458, 5.408], [0.541, 7.594, 7.926], [9.702, 9.373, 11.579], [6.641, 9.567, 5.379], [3.904, 3.24, 8.587], [10.012, 4.357, 8.957], [6.612, 9.671, 9.867], [6.643, 8.289, 7.694], [4.155, 7.309, 9.556], [6.941, 3.804, 11.152], [10.64, 8.962, 12.82], [7.672, 0.173, 7.486], [8.265, 8.568, 11.624], [0.144, 10.117, 7.693], [0.609, 8.67, 5.524], [5.844, 3.1, 6.823], [0.024, 8.908, 8.774], [0.727, 7.261, 6.325], [7.322, 1.73, 5.3], [2.83, 6.104, 11.904], [10.544, 9.391, 15.43], [5.59, 7.121, 10.314], [1.306, 0.767, 5.768], [0.179, 10.134, 6.063], [4.934, 6.742, 13.992], [0.671, 2.4, 7.741], [3.619, 7.05, 13.035], [3.73, 6.478, 6.592], [7.495, 7.1, 5.566], [4.741, 0.897, 9.816], [7.357, 3.101, 6.206], [5.203, 3.608, 17.87], [0.568, 10.448, 17.565], [7.867, 7.05, 22.788], [1.228, 3.565, 19.211], [5.389, 6.943, 17.45], [9.015, 1.801, 23.215], [10.546, 3.242, 17.649], [9.341, 3.552, 21.402], [7.876, 1.899, 18.957], [0.474, 8.81, 19.503], [3.765, 5.297, 23.213], [1.367, 3.548, 21.21], [1.328, 8.8, 23.168], [1.609, 0.28, 19.166], [6.887, 3.702, 18.984], [9.016, 8.799, 23.216], [4.141, 5.381, 17.934], [6.616, 3.553, 21.203], [4.277, 8.702, 17.225], [4.178, 1.733, 17.706], [1.3, 6.875, 19.043], [7.867, 3.551, 22.789], [3.771, 8.804, 23.212], [6.574, 8.802, 23.157], [5.207, 8.803, 21.682], [3.321, 10.281, 18.134], [10.458, 8.801, 21.693], [3.77, 1.801, 23.212], [7.905, 5.471, 18.883], [4.086, 3.551, 21.395], [10.484, 7.003, 17.593], [7.525, 1.592, 15.484], [2.644, 2.132, 18.895], [4.091, 7.051, 21.402], [5.773, 10.596, 14.268], [5.206, 1.803, 21.682], [7.87, 0.049, 22.789], [1.326, 1.802, 23.17], [10.458, 1.802, 21.694], [2.62, 3.549, 22.792], [6.904, 0.07, 19.013], [10.32, 1.676, 15.553], [9.339, 7.054, 21.397], [6.57, 5.302, 23.16], [2.62, 7.051, 22.793], [6.617, 7.049, 21.201], [1.369, 7.054, 21.209], [5.419, 5.441, 19.574], [4.09, 0.054, 21.396], [2.585, 5.172, 19.14], [3.0, 9.763, 15.353], [2.625, 0.05, 22.794], [2.985, 4.159, 16.635], [6.828, 7.198, 18.962], [4.934, 2.157, 15.722], [10.776, 1.75, 19.683], [5.353, 1.531, 19.428], [1.322, 5.305, 23.161], [5.47, 8.907, 19.158], [9.012, 5.304, 23.212], [5.204, 5.3, 21.684], [3.812, 3.579, 14.746], [6.574, 1.804, 23.156], [8.107, 8.871, 19.409], [10.635, 5.278, 19.624], [8.837, 5.597, 16.909], [8.372, -0.018, 17.48], [9.343, 0.051, 21.403], [1.369, 0.05, 21.213], [6.618, 0.05, 21.203], [9.522, 8.858, 17.846], [10.454, 5.304, 21.688], [10.318, 4.904, 11.557], [1.878, 4.072, 14.248], [0.694, 5.488, 14.11], [8.041, 7.515, 17.312], [8.029, 3.697, 17.241], [8.841, 1.882, 16.964], [2.328, 1.671, 16.055], [8.005, 6.038, 13.634], [1.069, 7.128, 14.475], [1.125, 0.245, 15.879], [10.418, 4.935, 15.69], [7.56, 5.54, 15.44], [4.815, 7.981, 15.07], [5.683, 0.169, 17.006], [1.044, 3.261, 15.932], [2.919, 7.421, 17.88], [4.211, 9.54, 13.823], [8.94, 7.626, 14.336], [6.566, 8.098, 11.487], [5.079, 9.4, 11.836], [6.263, 7.206, 13.1], [9.693, 5.114, 13.198]]}, "run_times": ["melt and quench of 2 cells with the learned potential PET-MAD, 64 runs (166 atoms): 2,218 to 4,771 s each on 4 vCPUs (AMD EPYC, Intel Xeon).", "r²SCAN relaxation, 128 runs (166 atoms): 93 to 1,556 s each on 16 vCPUs (AMD EPYC, Intel Xeon).", "HSE06 single point, 4 runs (166 atoms): 420 to 564 s each on 16 vCPUs (AMD EPYC)."]}